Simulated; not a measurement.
{"formula": "Ni9Sn2Te", "space_group": "P4/mmm", "property": "Mössbauer parameters", "of": {"nucleus": "119Sn"}, "method": {"name": "r²SCAN", "program": "dft", "known_error": "In our tests its isomer shifts missed 27 measured ones by 0.12 mm/s on average, and its splittings were typically a quarter off, and too large for tin(II)."}, "notes": ["The parameters are for atoms at rest. Velocities are for the γ ray of 23.87 keV. The splitting has the sign of eQVzz, for the excited level's tabulated quadrupole moment Q of −132 mb (Stone, IAEA, INDC(NDS)-0833, 2021).", "The isomer shift is against CaSnO₃ or SnO₂, from the density at the nucleus by a straight line that is fitted to the measured shifts of 27 sites. How well it ranks similar crystals hasn't been tested.", "Spin–orbit coupling is left out, which can move the gradients at and beside Sn and Te. In our tests it moved some heavy elements' by next to nothing, and Bi's in Bi₂Se₃ by over half."], "caution": "The crystal's structure or ground state is in some doubt; see the notes after the results.", "structure": {"cell": {"a": 3.696, "c": 11.078}, "sites": [["Ni", "1a", 0, 0, 0], ["Ni", "2e", 0, 0.5, 0.5], ["Ni", "2g", 0, 0, 0.3318], ["Ni", "4i", 0, 0.5, 0.1663], ["Sn", "2h", 0.5, 0.5, 0.335], ["Te", "1c", 0.5, 0.5, 0]], "relaxed_in": "r²SCAN", "starting_structure": "a calculated one from the Alexandria database"}, "values": {"sites": {"Sn": {"isomer_shift_mm_per_s": 1.38, "quadrupole_splitting_mm_per_s": 0.04, "Vzz_1e21_V_per_m2": -0.52, "asymmetry": 0, "Vzz_axis": "along c"}}}, "ground_state": {"method": "r²SCAN", "program": "dft", "energy_above_hull_meV_per_atom": 81, "magnetic_order": "none", "kind_of_order_is_decided_in_this_method": false}, "notes_on_the_results": {"notes": ["By Löwdin's projections, Sn's valence shell holds 1.46 s and 3.04 p electrons, of which the p orbital along the axis of Vzz holds 1.02 electrons, and the two across it 1.01 each on average. These counts move charge from anions to cations, so they compare only between sites with like neighbours, and to about 0.03 electron. In our tests an imbalance of under 0.2 electron followed the gradient poorly. In a few test crystals an s electron was worth about +3.6 mm/s of shift, and a p electron −0.4.", "The remaining notes are on the crystal's structure and ground state.", "The magnetic order is undecided, since the lowest states are too close to rank with confidence."]}, "run_times": {"this_property": ["r²SCAN single point with electric field gradients (12 atoms, 1,152 k-points): 50 s on 16 vCPUs (Intel Xeon).", "r²SCAN single point with electric field gradients (12 atoms, 588 k-points): 23 s on 4 vCPUs (AMD EPYC).", "r²SCAN single point (12 atoms, 588 k-points): 50 s on 4 vCPUs (Intel Xeon).", "Together these used 18 vCPU-minutes."]}}